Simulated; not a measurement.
{"material": "amorphous SiO₂/largely crystalline HfO₂ with an oxide layer of 50% Dy and 50% Gd, at 3.6×10¹⁴ cations/cm²", "family": "thinner and thicker dipole layers between amorphous silica and largely crystalline hafnia", "design": {"dopant": "Dy", "codopant": "Gd", "share": 50, "cations": 4}, "added_cations_1e14_per_cm2": {"Dy": 1.81, "Gd": 1.81}, "method": "Learned potentials made this structure. NEP89 quenched the two films, and PET-MAD relaxed them, and then, with every mass set to 25 u, melted the middle of the stack at 5000 K, held it at 3200 K for 4.5 ps, cooled it to 1400 K in 9 ps and then to 100 K, and relaxed it. r²SCAN in VASP at 420 eV (PAW, Γ point, dipole correction) then relaxed it for up to 12 steps, towards 0.12 eV/Å. Atoms tagged 0 stayed where the potentials put them, and those tagged 2 moved as one body. A threshold shift is the vacuum step of a blank, which is the same stack with a layer of HfO₂, less this stack's. The learned potential is poor for open 4f shells, so it melted Y in place of Dy, and only the DFT relaxation tells the two apart. There Dy is trivalent, with its 4f electrons held in the core, so their levels are left out of the gap. The learned potential is poor for open 4f shells, so it melted Y in place of Gd, and only the DFT relaxation tells the two apart. There Gd is trivalent, with its 4f electrons held in the core, so their levels are left out of the gap. Our DFT code has no PAW file of Eu, Gd or Yb with 4f in the core, so VASP calculated these cells. The undoped ones are our DFT code's. The blank's layer has as many cations as this one. What HSE06 adds to the blank is taken from a blank with eight. No cell was tested for whether bonds still join the silica to the hafnia.", "check_against_measurements": "At this dose the method failed its check. With La, Al and Y, mean shifts from the blank were 0.165 V off, where predicting no shift gives 0.166, though the three came out in the measured order. From the stack with no layer, which wasn't the check's zero, they were 0.05 V off. The measured values were interpolated or scaled from other doses, and the other elements and quantities are unchecked at this one. Measured with Dy alone, in other stacks: about −0.25 V from a 1 nm cap, of which an unknown share reached the interface (Van Elshocht et al., Journal of Vacuum Science and Technology B 27, 209, 2009). Measured with Gd alone, in other stacks: about −0.35 V from a cap of unknown dose, though +0.11 V without the gate's silicon overlayer (Caraveo-Frescas et al., Applied Physics Letters, 2012).", "limits": "There is no silicon channel, gate metal or fixed charge, and the layer was put at the interface by hand. The potentials have no explicit long-range electrostatics. PET-MAD's energies favour large dipoles more than r²SCAN's do, so it probably exaggerates differences between layers. The slab's free faces can set its gap. The melt's height is fixed by an assumed volume for each oxide, which the added thickness mostly repeats.", "note": "This is one small glass. Its step scatters from glass to glass by 0.6 to 1.2 V, depending on the layer, so only the mean of many is a prediction. A state's shares are of its weight inside VASP's PAW spheres, and another division would give other shares.", "caution": "Some of these results are doubtful; see the notes after them.", "zero_of_the_shifts": "The blank only adds HfO₂ to HfO₂, which should shift nothing, yet its vacuum step lies 0.21 ± 0.05 V from that of the stack with no layer, for an unknown cause. So the zero of these shifts is unsure by about that much, and those from the blank were mostly more negative than the measured ones.", "threshold_shift_of_all_cells_V": {"mean": -0.305, "standard_error": 0.072, "cells": 127, "mean_from_the_stack_with_no_layer": -0.09}, "r2SCAN": {"vacuum_step_hafnia_less_silica_eV": -1.28, "slab_gap_eV": 4.241, "highest_filled_state_shares": {"Si": 0.01, "O": 0.97, "Hf": 0.0, "Gd": 0.0, "Dy": 0.02}, "lowest_empty_state_shares": {"Si": 0.0, "O": 0.14, "Hf": 0.85, "Gd": 0.0, "Dy": 0.0}, "threshold_shift_V": -1.127, "largest_force_left_eV_per_angstrom": 0.067, "dopants": {"Dy": {"effective_coordination_number": 3.59, "oxygen_bond_angstrom": 2.139, "share_of_its_oxygens_on_Si": 1.0, "share_of_its_oxygens_on_Hf": 0.12}, "Gd": {"effective_coordination_number": 5.34, "oxygen_bond_angstrom": 2.309, "share_of_its_oxygens_on_Si": 0.56, "share_of_its_oxygens_on_Hf": 0.67}}, "Si_O_Si_bridges": 41, "oxygens_on_one_Si": 14, "O_O_bonds": 0}, "structure_from_the_learned_potentials": {"cell_angstrom": [10.5, 10.5, 28.0], "elements": "Si O O O O O Si O O O O O Si Si O Si O O O Si O O O Si O Si Si Si O O Si Si O Si Si Si O O O Si Si O Si O O Si O O O O O Si O Si O O O O Si O Si O Si O O O O O O O O O O O O O O O Hf Hf O O O O O Hf Hf Hf Hf O O O O O O O Hf O Hf Hf O Hf O Hf Hf O O O O O Hf O O O O O O Hf O O O Hf O O Hf Hf O Hf O O Hf O Hf Hf O Hf O O O O O O Hf Hf Gd O Dy O O Dy Gd O O O", "tags": "1101111100111111100001001000011101100010000010000010101010100010111001111112221212212121112122112122222122211121121221121211111222122122111222111111111111", "positions_angstrom": [[0.514, 3.527, 10.697], [3.78, 7.7, 12.955], [5.498, 1.942, 7.826], [5.518, 9.226, 11.958], [9.55, 4.17, 10.99], [2.942, 6.512, 10.684], [2.064, 6.084, 9.417], [1.221, 10.484, 17.118], [8.62, 5.064, 6.727], [3.021, 6.167, 8.033], [3.675, 3.176, 14.175], [7.127, 5.291, 11.371], [6.622, 9.578, 10.775], [6.304, 4.238, 12.241], [4.792, 1.241, 12.613], [8.145, 3.488, 14.552], [9.297, 6.696, 11.459], [2.45, 4.68, 5.824], [6.457, 4.384, 8.055], [3.416, 8.642, 6.288], [3.221, 0.674, 7.466], [8.391, 5.831, 9.18], [1.993, 8.897, 7.083], [6.089, 3.212, 7.004], [1.202, 7.645, 12.311], [8.752, 9.887, 7.349], [2.376, 6.126, 6.518], [6.188, 8.374, 7.838], [5.011, 3.895, 6.001], [3.964, 1.606, 9.968], [2.555, 6.826, 12.269], [5.199, 1.663, 11.106], [9.232, 0.253, 6.049], [8.608, 5.471, 10.754], [0.278, 3.348, 15.578], [0.744, 7.982, 7.61], [3.233, 3.182, 7.819], [9.786, 8.64, 7.521], [0.971, 7.419, 9.165], [7.53, 5.58, 7.842], [8.826, 3.444, 6.628], [0.48, 1.343, 7.666], [0.002, 1.269, 6.107], [3.533, 9.895, 5.257], [1.263, 4.684, 9.689], [3.462, 3.5, 6.22], [7.404, 2.807, 6.156], [4.726, 8.61, 7.221], [8.807, 0.345, 8.668], [3.287, 2.171, 5.313], [2.76, 10.146, 12.382], [3.953, 1.818, 8.368], [1.473, 3.058, 11.872], [2.821, 0.724, 5.86], [3.521, 3.563, 17.222], [9.991, 2.781, 5.7], [5.596, 3.239, 11.181], [9.069, 2.975, 8.17], [4.08, 9.349, 12.789], [6.768, 6.92, 7.42], [9.789, 1.638, 8.727], [0.836, 6.633, 6.68], [3.82, 4.727, 13.945], [7.237, 9.408, 7.175], [6.364, 0.692, 10.526], [0.056, 2.04, 10.068], [2.64, 5.407, 13.045], [3.229, 7.18, 5.606], [1.272, 0.677, 5.346], [8.142, 9.344, 11.209], [5.273, 5.076, 13.199], [6.198, 8.699, 9.432], [1.001, 8.84, 19.017], [9.771, 3.378, 14.305], [9.001, 1.886, 19.071], [10.078, 5.372, 22.694], [2.021, 5.378, 22.733], [7.589, 3.63, 20.925], [2.494, 1.729, 17.249], [0.873, 0.123, 22.314], [6.692, 3.616, 17.282], [10.116, 3.622, 20.736], [2.022, 8.872, 22.733], [3.885, 7.504, 16.947], [4.823, 5.384, 22.675], [10.303, 0.066, 18.606], [3.454, 8.877, 21.198], [10.415, 3.658, 18.727], [2.591, 5.547, 17.034], [6.274, 8.911, 18.591], [4.824, 1.884, 22.676], [1.064, 2.004, 18.623], [10.115, 7.124, 20.737], [4.864, 7.129, 20.716], [9.003, 8.876, 19.053], [1.368, 2.126, 15.466], [8.706, 5.38, 21.221], [1.152, 4.646, 15.945], [8.706, 1.88, 21.22], [0.874, 7.125, 22.315], [7.591, 7.132, 20.925], [6.114, 0.132, 22.308], [4.823, 8.882, 22.672], [2.416, 8.928, 17.574], [0.875, 3.624, 22.315], [2.335, 0.124, 20.915], [4.863, 3.627, 20.72], [3.751, 8.904, 19.114], [8.98, 5.272, 18.952], [4.511, 9.578, 14.376], [6.116, 3.631, 22.308], [8.914, 0.07, 17.123], [6.366, 0.368, 16.853], [7.263, 5.382, 22.738], [6.251, 1.843, 18.896], [2.338, 3.627, 20.918], [10.078, 8.88, 22.692], [7.717, 8.867, 17.135], [3.709, 5.537, 18.896], [2.025, 1.874, 22.733], [7.045, 8.927, 15.2], [6.116, 7.132, 22.305], [3.734, 1.812, 19.057], [1.353, 7.261, 17.068], [5.124, 7.146, 18.595], [7.655, 5.455, 17.275], [1.049, 5.277, 18.595], [3.455, 1.877, 21.201], [7.266, 1.883, 22.743], [7.587, 0.134, 20.926], [5.093, 3.633, 18.598], [7.263, 8.883, 22.739], [3.454, 5.379, 21.2], [5.117, 0.178, 18.588], [2.335, 7.127, 20.914], [8.705, 8.883, 21.219], [8.955, 7.181, 17.125], [9.667, 3.202, 16.865], [3.724, 0.116, 17.076], [4.862, 0.13, 20.72], [10.083, 1.874, 22.689], [10.114, 0.12, 20.734], [10.387, 7.115, 18.569], [7.717, 1.836, 17.392], [5.178, 7.504, 15.036], [7.337, 3.382, 13.149], [2.518, 1.732, 13.148], [3.889, 5.618, 15.317], [6.401, 6.988, 16.864], [10.146, 8.442, 11.108], [6.276, 0.363, 14.598], [7.657, 2.084, 15.277], [6.222, 5.441, 18.84], [7.855, 4.868, 15.341]]}, "structure_after_r2SCAN": {"cell_angstrom": [10.5, 10.5, 28.0], "elements": "Si O O O O O Si O O O O O Si Si O Si O O O Si O O O Si O Si Si Si O O Si Si O Si Si Si O O O Si Si O Si O O Si O O O O O Si O Si O O O O Si O Si O Si O O O O O O O O O O O O O O O Hf Hf O O O O O Hf Hf Hf Hf O O O O O O O Hf O Hf Hf O Hf O Hf Hf O O O O O Hf O O O O O O Hf O O O Hf O O Hf Hf O Hf O O Hf O Hf Hf O Hf O O O O O O Hf Hf Gd O Dy O O Dy Gd O O O", "tags": "1101111100111111100001001000011101100010000010000010101010100010111001111112221212212121112122112122222122211121121221121211111222122122111222111111111111", "positions_angstrom": [[0.482, 3.556, 10.676], [3.741, 7.737, 12.855], [5.498, 1.942, 7.826], [5.51, 9.252, 11.917], [9.522, 4.208, 10.964], [2.918, 6.511, 10.66], [2.045, 6.08, 9.395], [1.227, 10.571, 16.872], [8.62, 5.064, 6.727], [3.021, 6.167, 8.033], [3.706, 3.192, 14.037], [7.071, 5.347, 11.212], [6.622, 9.599, 10.744], [6.248, 4.291, 12.075], [4.825, 1.263, 12.555], [8.13, 3.578, 14.351], [9.245, 6.736, 11.454], [2.45, 4.68, 5.824], [6.457, 4.384, 8.055], [3.416, 8.642, 6.288], [3.221, 0.674, 7.466], [8.446, 5.874, 9.131], [1.993, 8.897, 7.083], [6.089, 3.212, 7.004], [1.169, 7.689, 12.28], [8.752, 9.887, 7.349], [2.376, 6.126, 6.518], [6.188, 8.374, 7.838], [5.011, 3.895, 6.001], [3.932, 1.57, 9.956], [2.506, 6.85, 12.221], [5.193, 1.676, 11.041], [9.232, 0.253, 6.049], [8.596, 5.514, 10.707], [0.276, 3.434, 15.334], [0.744, 7.982, 7.61], [3.233, 3.182, 7.819], [9.786, 8.64, 7.521], [0.958, 7.416, 9.161], [7.53, 5.58, 7.842], [8.826, 3.444, 6.628], [0.48, 1.343, 7.666], [0.002, 1.269, 6.107], [3.533, 9.895, 5.257], [1.229, 4.69, 9.652], [3.462, 3.5, 6.22], [7.404, 2.807, 6.156], [4.726, 8.61, 7.221], [8.807, 0.345, 8.668], [3.287, 2.171, 5.313], [2.744, 10.195, 12.279], [3.953, 1.818, 8.368], [1.454, 3.114, 11.85], [2.821, 0.724, 5.86], [3.499, 3.63, 17.021], [9.991, 2.781, 5.7], [5.543, 3.262, 11.046], [9.069, 2.975, 8.17], [4.043, 9.382, 12.708], [6.768, 6.92, 7.42], [9.789, 1.638, 8.727], [0.836, 6.633, 6.68], [3.809, 4.749, 13.829], [7.237, 9.408, 7.175], [6.358, 0.705, 10.46], [0.036, 2.056, 10.074], [2.582, 5.442, 13.01], [3.229, 7.18, 5.606], [1.272, 0.677, 5.346], [8.134, 9.392, 11.214], [5.218, 5.138, 13.022], [6.208, 8.69, 9.43], [0.988, 8.921, 18.733], [9.754, 3.487, 14.073], [8.993, 1.971, 18.812], [10.071, 5.448, 22.418], [2.014, 5.454, 22.457], [7.582, 3.705, 20.649], [2.498, 1.805, 17.03], [0.866, 0.198, 22.037], [6.699, 3.689, 17.06], [10.109, 3.697, 20.46], [2.015, 8.947, 22.457], [3.892, 7.581, 16.706], [4.816, 5.46, 22.398], [10.308, 0.149, 18.34], [3.447, 8.952, 20.922], [10.409, 3.738, 18.473], [2.592, 5.622, 16.828], [6.258, 8.99, 18.358], [4.817, 1.959, 22.4], [1.051, 2.089, 18.37], [10.108, 7.199, 20.461], [4.857, 7.204, 20.44], [8.999, 8.956, 18.789], [1.348, 2.189, 15.222], [8.699, 5.455, 20.945], [1.182, 4.704, 15.718], [8.699, 1.955, 20.944], [0.867, 7.2, 22.039], [7.584, 7.207, 20.649], [6.107, 0.208, 22.032], [4.816, 8.957, 22.396], [2.418, 9.001, 17.304], [0.868, 3.699, 22.039], [2.328, 0.2, 20.639], [4.856, 3.703, 20.444], [3.732, 8.98, 18.849], [8.97, 5.335, 18.7], [4.495, 9.608, 14.28], [6.109, 3.706, 22.032], [8.92, 0.147, 16.879], [6.384, 0.419, 16.63], [7.256, 5.457, 22.462], [6.229, 1.914, 18.643], [2.331, 3.703, 20.642], [10.072, 8.956, 22.416], [7.722, 8.941, 16.923], [3.695, 5.624, 18.655], [2.018, 1.949, 22.456], [7.105, 8.98, 14.982], [6.109, 7.207, 22.029], [3.718, 1.866, 18.802], [1.363, 7.325, 16.831], [5.114, 7.233, 18.344], [7.646, 5.533, 17.063], [1.036, 5.351, 18.354], [3.448, 1.952, 20.925], [7.259, 1.959, 22.467], [7.58, 0.209, 20.65], [5.098, 3.701, 18.347], [7.256, 8.958, 22.462], [3.447, 5.454, 20.924], [5.111, 0.246, 18.328], [2.328, 7.202, 20.637], [8.698, 8.958, 20.943], [8.962, 7.247, 16.888], [9.673, 3.287, 16.62], [3.72, 0.203, 16.829], [4.855, 0.205, 20.443], [10.076, 1.949, 22.413], [10.107, 0.196, 20.458], [10.396, 7.193, 18.306], [7.706, 1.901, 17.163], [5.266, 7.512, 14.797], [7.294, 3.44, 12.968], [2.488, 1.764, 13.078], [3.942, 5.623, 15.197], [6.43, 7.083, 16.676], [10.127, 8.463, 11.079], [6.305, 0.415, 14.345], [7.678, 2.166, 15.079], [6.198, 5.51, 18.588], [7.817, 4.966, 15.12]]}, "notes_on_the_results": {"known_limit": "Where our DFT code holds a lanthanide's 4f shell in the core, it uses pslibrary's PAW files with an added f projector. That projector was set by agreement with VASP, so a repeat in VASP isn't wholly independent. "}, "run_times": ["melt and quench of 2 cells with the learned potential PET-MAD, 64 runs (154 atoms): 1,922 to 4,210 s each on 4 vCPUs (AMD EPYC, Intel Xeon).", "r²SCAN relaxation in VASP, 128 runs (154 atoms): 624 to 10,352 s each on 16 vCPUs (AMD EPYC, Intel Xeon).", "HSE06 single point in VASP, 4 runs (154 atoms): 999 to 1,909 s each on 16 vCPUs (AMD EPYC, Intel Xeon)."]}